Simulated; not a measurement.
{"subject": "GaAlAs₂ with C on 3.12% of the Al sites (3.4×10²⁰ cm⁻³)", "series": ["Dopants on 3.12% of the Al sites of GaAlAs₂ (3.4×10²⁰ cm⁻³)", "C on Al in GaAlAs₂"], "host": {"name": "GaAlAs₂", "space_group": "P-4m2", "conventional_vectors_ang": {"a": [0.0, -4.014, 0.0], "b": [4.014, 0.0, 0.0], "c": [0.0, 0.0, 5.669]}, "about": "Its lattice was relaxed beforehand in our DFT code, with r²SCAN. It's an ordered model of an alloy whose real crystals are usually disordered.", "conduction_edge_at": "R", "valence_edge_at": "Γ"}, "cell": {"about": "One neutral dopant in a periodic cell with the undoped lattice, so the dopants form an ordered array, all of them substitutional, with no pairs, clusters or compensating defects. It doesn't show whether so much can be dissolved, or how much of it would be active in a real sample. In particular, one neutral dopant can't form a negative DX centre by taking another's electron.", "formula": "Ga32Al31As64C", "nearest_dopants_apart_ang": 16.0, "vectors_ang": [[8.028, 8.028, 11.338], [8.028, -8.028, -11.338], [-8.028, 8.028, -11.338]]}, "structure": {"method": "r²SCAN in VASP 6.6.1 (our patched build), on a k-mesh of 3×3×3, through Γ, with our own optimiser. PBEsol first relaxed 6 starts with no symmetry in a cell of 64 atoms: the dopant on its site, with its neighbours moved out or in, with a bond broken in either of two ways, and shaken. r²SCAN then relaxed the lowest few there, each with the symmetry that it nearly had, and the best once more with no symmetry and a bond stretched. The lowest, and up to three others that might be lower at this concentration, were then relaxed in this cell. A form with less symmetry is taken only if it's lower by about 0.03 eV. In r²SCAN, a dopant whose valence differs from the replaced atom's began with a moment, and unless one is given lost it, or was lower without it. A hybrid's own relaxation, which wasn't run, might trap a carrier that this leaves free.", "site": "Al site, beside 4 As", "point_group": "-42m", "keeps_the_site's_symmetry": true, "dopant's_move_ang": 0.0, "bonds_ang": ["As 2.168", "As 2.168", "As 2.168", "As 2.168"], "the_replaced_atom's_bonds_ang": ["As 2.454", "As 2.454", "As 2.454", "As 2.454"], "atoms_near_the_dopant_ang": ["C 0.000 0.000 0.000", "As -1.772 0.000 -1.249", "As 0.000 -1.772 1.249", "As 0.000 1.772 1.249", "As 1.772 0.000 -1.249", "Ga -1.958 -1.978 -2.779", "Ga -1.978 -1.958 2.779", "Ga -1.958 1.978 -2.779", "Ga 1.978 -1.958 2.779", "Ga 1.958 -1.978 -2.779", "Ga -1.978 1.958 2.779", "Ga 1.978 1.958 2.779", "Ga 1.958 1.978 -2.779", "Al 0.000 3.938 -0.015", "Al 3.938 0.000 0.015", "Al 0.000 -3.938 -0.015", "Al -3.938 0.000 0.015"]}, "lattice_strain": {"method": "r²SCAN in VASP 6.6.1 (our patched build): the doped cell's stress, less the undoped cell's and corrected for the plane waves' cutoff and the forces left on its atoms, over the host's stiffness. This is the strain that would free the cell, to first order, averaged over the dopant's orientations. It includes the free carriers' own effect. The bands below are at the undoped lattice, and the gap's further change is the undoped host's under this strain, in r²SCAN.", "known_error": "Against measured lattices, for 17 dopants in Si, Ge, diamond, GaAs, GaSb and two oxides, the median error in the strain over the dopants' density was 0.25 Å³, or 9%, with every sign right, which passed our check. In those oxides, Nb's in SrTiO₃ was 1% too large, and Sn's in In₂O₃ 37% too small. It has no layered host.", "mean_linear_strain_percent": -0.218, "by_axis_percent": {"across c": -0.223, "along c": -0.209}, "linear_strain_over_the_dopants'_density_ang3": -6.39, "gap's_further_change_eV": 0.021}, "bands": {"method": "Each method is a self-consistent run in VASP 6.6.1 (our patched build) on the structure above, with a Gaussian smearing of 0.08 eV and no spin–orbit coupling. Our own script unfolds its orbitals by projecting them on the host's Bloch states. A doped cell's band edge is where most of the weight of the host's edge state has gone, so the dopant's own states may lie in the gap beyond it. Where the dopant splits degenerate states, an edge or valley is the mean of those that fold onto one k-point of the cell. Changes are from the same cell with no dopant, and an edge's own shift is against the mean potential at the cores of the host's atoms beyond the dopant's neighbours. A share on an atom is that of the weight within all the atoms' spheres. Carriers count as free where over half of their orbital (or 35%, if that gives a whole number of them) lies on the host's few states nearest the edge, or nearly all on its nearest dozen, and the edge itself holds some. Two filled orbitals that share one such state evenly count as one. The plane waves reach 430 eV, with the PAW files Al_GW, As_GW, C_GW and Ga_d_GW. Levels are from the doped cell's valence edge, and their ranges are over the k-points that were run. The dopant's own are the states with over a quarter of their weight on it, within the energies that were looked at.", "known_error": "Which of a dopant's carriers are bound, and its own levels, weren't checked against measurements, and one dopant in a cell can't be a mixture of charge states. Mo on 6.25% of In₂O₃'s In sites has no free electrons here in HSE06, though measured Mo-doped films have 2 to 5×10²⁰ cm⁻³. In our tests on F in ZnO and Al in Si, a cutoff of 620 eV with finer grids moved the meta-GGAs' change of gap, Fermi level and mass by at most 1%. For Al in 54 atoms of Si, a finer k-mesh moved HSE06's by 3%, 1% and under 1%. The array's shape matters. For 147 dopants in two shapes of cell, scaled to one concentration, r²SCAN's change of gap differed by a median of 0.012 eV (28% of it), and for one in ten by over 0.04 eV, or more than its own size. ", "r²SCAN, a meta-GGA": {"k_mesh": "3×3×3, through Γ", "spin": "It was started with a moment, and lost it.", "outcome": "It gives no free carriers to the host's bands. The Fermi level lies in a partly filled band of the dopant's own making.", "undoped_gap_eV": 1.448, "gap_change_eV": -0.043, "conduction_edge": {"shift_eV": -0.039, "weight_kept_percent": 94, "on_the_dopant_percent": 1.2}, "valence_edge": {"shift_eV": 0.003, "weight_kept_percent": 99, "on_the_dopant_percent": 0.3}, "next_valleys": [{"band": "conduction", "at": "Γ", "from_the_edge_when_undoped_eV": 0.074, "change_eV": 0.107}, {"band": "conduction", "at": "0.94 of the way from Γ to M", "from_the_edge_when_undoped_eV": 0.304, "change_eV": 0.03}], "conduction_band_at_the_level_that_one_electron_for_each_dopant_would_reach": {"slope_over_the_undoped_band's": 0.91, "at_each_pair_of_k_points": [0.85, 0.94, 0.91], "with_only_the_seven_nearest_put_down_to_the_array": 0.9, "with_the_array's_own_slowing": 0.91, "weight_kept_percent": 81, "on_the_dopant_percent": 3.7, "mostly_in_its_shell": "p", "on_the_replaced_atom_when_undoped_percent": 0.3}, "impurity_bands_in_the_gap": [{"mean_eV": 1.15, "range_eV": [0.74, 1.26], "filled_percent": 50, "on_the_dopant_percent": 20, "on_its_neighbours_percent": 35, "can_hold_electrons": 2}], "energies_looked_at_eV": [-1.2, 3.5], "notes": ["It may also have a state with a moment, as another method does. Their energies weren't compared."]}, "TASK, a meta-GGA made for band gaps": {"k_mesh": "3×3×3, through Γ", "spin": "It was started with a moment, and the array's moments are all parallel. An edge's level is the two spins' mean.", "outcome": "It gives no free carriers to the host's bands. The Fermi level lies in a partly filled band of the dopant's own making.", "moment_bohr_magnetons": {"cell": 0.81, "in_the_dopant's_sphere": 0.13, "in_its_neighbours'": 0.17}, "undoped_gap_eV": 1.992, "gap_change_eV": -0.054, "conduction_edge": {"shift_eV": -0.042, "weight_kept_percent": 91, "on_the_dopant_percent": 1.5, "minority_spin_over_majority_eV": 0.023}, "valence_edge": {"shift_eV": 0.013, "weight_kept_percent": 99, "on_the_dopant_percent": 0.3, "minority_spin_over_majority_eV": 0.008}, "next_valleys": [{"band": "conduction", "at": "Γ", "from_the_edge_when_undoped_eV": 0.161, "change_eV": 0.094}, {"band": "conduction", "at": "0.94 of the way from Γ to M", "from_the_edge_when_undoped_eV": 0.354, "change_eV": 0.019}], "conduction_band_at_the_level_that_one_electron_for_each_dopant_would_reach": {"slope_over_the_undoped_band's": 0.95, "at_each_pair_of_k_points": [0.92, 0.91, 1.0], "with_only_the_seven_nearest_put_down_to_the_array": 0.94, "with_the_array's_own_slowing": 0.92, "weight_kept_percent": 88, "on_the_dopant_percent": 2.9, "mostly_in_its_shell": "p", "on_the_replaced_atom_when_undoped_percent": 0.2}, "impurity_bands_in_the_gap": [{"spin": "majority", "mean_eV": 1.32, "range_eV": [0.98, 1.42], "filled_percent": 91, "on_the_dopant_percent": 22, "on_its_neighbours_percent": 40, "can_hold_electrons": 1}, {"spin": "minority", "mean_eV": 1.61, "range_eV": [1.26, 1.72], "filled_percent": 9, "on_the_dopant_percent": 22, "on_its_neighbours_percent": 38, "can_hold_electrons": 1}], "energies_looked_at_eV": [-1.2, 4.2]}, "LAK, a meta-GGA made for gaps and bonding": {"k_mesh": "3×3×3, through Γ", "spin": "It was started with a moment, and the array's moments are all parallel. An edge's level is the two spins' mean.", "outcome": "It gives no free carriers.", "moment_bohr_magnetons": {"cell": 0.84, "in_the_dopant's_sphere": 0.11, "in_its_neighbours'": 0.18}, "undoped_gap_eV": 1.812, "gap_change_eV": -0.05, "conduction_edge": {"shift_eV": -0.045, "weight_kept_percent": 90, "on_the_dopant_percent": 1.5, "minority_spin_over_majority_eV": 0.019}, "valence_edge": {"shift_eV": 0.005, "weight_kept_percent": 99, "on_the_dopant_percent": 0.3, "minority_spin_over_majority_eV": 0.008}, "gap_between_the_cell's_filled_and_empty_bands_at_the_k_points_run_eV": -0.149, "next_valleys": [{"band": "conduction", "at": "Γ", "from_the_edge_when_undoped_eV": 0.144, "change_eV": 0.088}, {"band": "conduction", "at": "0.94 of the way from Γ to M", "from_the_edge_when_undoped_eV": 0.248, "change_eV": 0.036}], "conduction_band_at_the_level_that_one_electron_for_each_dopant_would_reach": {"slope_over_the_undoped_band's": 0.87, "at_each_pair_of_k_points": [0.82, 0.9, 0.87], "with_only_the_seven_nearest_put_down_to_the_array": 0.86, "with_the_array's_own_slowing": 0.86, "weight_kept_percent": 77, "on_the_dopant_percent": 4.7, "mostly_in_its_shell": "p", "on_the_replaced_atom_when_undoped_percent": 0.4}, "impurity_bands_in_the_gap": [{"spin": "majority", "mean_eV": 1.21, "range_eV": [0.86, 1.31], "filled_percent": 92, "on_the_dopant_percent": 21, "on_its_neighbours_percent": 38, "can_hold_electrons": 1}, {"spin": "minority", "mean_eV": 1.53, "range_eV": [1.16, 1.64], "filled_percent": 8, "on_the_dopant_percent": 20, "on_its_neighbours_percent": 35, "can_hold_electrons": 1}], "energies_looked_at_eV": [-1.2, 3.8], "notes": ["The cell's own gap is negative, as its filled and empty bands overlap."]}, "no_result": {"HSE06": "It wasn't run in this cell."}, "agreement": "The methods agree on the number of free carriers. At the undoped lattice the gap narrows in r²SCAN, TASK and LAK."}, "run_times": ["PBEsol relaxation of a doped cell in VASP, 6 runs (64 atoms): 181 to 638 s each on 8 vCPUs (AMD EPYC).", "r²SCAN relaxation of a doped cell in VASP, 4 runs (64 to 128 atoms): 1,744 to 8,125 s each on 32 vCPUs (AMD EPYC, Intel Xeon).", "r²SCAN bands of the doped cell in VASP, 2 runs (128 atoms): 3,088 to 4,781 s each on 32 vCPUs (AMD EPYC, Intel Xeon).", "r²SCAN bands of the undoped cell in VASP (128 atoms): 4,716 s on 32 vCPUs (AMD EPYC).", "TASK bands of the doped cell in VASP (128 atoms): 4,790 s on 32 vCPUs (Intel Xeon).", "TASK bands of the undoped cell in VASP (128 atoms): 3,365 s on 32 vCPUs (AMD EPYC).", "LAK bands of the doped cell in VASP (128 atoms): 5,331 s on 32 vCPUs (Intel Xeon).", "LAK bands of the undoped cell in VASP (128 atoms): 4,666 s on 32 vCPUs (AMD EPYC).", "r²SCAN stress of the doped cell in VASP (128 atoms): 11,741 s on 32 vCPUs (AMD EPYC).", "r²SCAN stress of the undoped cell in VASP (128 atoms): 5,130 s on 32 vCPUs (AMD EPYC)."]}